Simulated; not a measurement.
{"formula": "CsAgNpS3", "space_group": "Cmcm", "property": "lattice thermal conductivity", "of": {"temperature_K": 300}, "method": {"name": "the phonons' Boltzmann equation with three-phonon, four-phonon and isotope scattering but none by spins, and wave-like tunnelling between branches, on forces from r²SCAN+rVV10", "program": "The DFT code, phono3py 4.13 and FourPhonon 1.3, with our own scripts for the force constants", "known_error": "In our test of r²SCAN near 300 K on 44 crystals that are bonded in three dimensions, it lay typically 13% above single crystals' measured values and 50% above polycrystals', and one in ten was off by a factor of 2. None of those was a metal or a magnet, or held hydrogen."}, "notes": ["The conductivity is a mean over directions, for the perfect lattice as it is at 0 K, whether or not that survives to this temperature.", "The force constants were fitted to the forces in 112 randomly displaced supercells, with Born charges found by perturbation theory with PBEsol+U, on the crystal as relaxed in that, with a U of 4 eV on Np.", "The forces are those of the ferromagnetic state that was calculated, at 0 K. Heat that the spins carry is left out, and so is their scattering of phonons. That scattering would lower the lattice's part, above all where the spins are disordered. In our test at 300 K, MnF₂, MnO and MnTe, and NiO and Fe₂O₃ with a U, came out at 0.7 to 1.4 times their measured conductivities, but Cr₂O₃ at 3.4 times.", "The strongest bonds set the cubic forces' share, which says little of a loosely held atom.", "The carriers' medians are weighted by the heat that each mode carries, and that of the free path needn't be the product of the other two. These medians follow whichever modes still carry the heat, so more scattering can raise them.", "The carriers' speed along a direction is only its part that way, and the figures that name no direction are of the mean.", "Branches are counted from the lowest at each wavevector.", "The phonons' mesh has 750 wavevectors, and a listed mode's share of the heat is that of all its equivalent wavevectors together. The modes nearest Γ also stand for the longer waves that the mesh misses, so their shares, and those of the lowest frequencies, depend on the mesh.", "Tunnelling between branches is in the conductivity, and is left out of the shares of the heat and of the medians.", "An element's sites are numbered in the order in which the structure lists them.", "The heat capacity and the diffusivity too are the vibrations' alone.", "Np is taken as one isotope, and the defects that radioactive decay leaves in a real crystal, which lower its conductivity, are left out.", "Wavevectors q are in the reciprocal axes of the conventional cell. After ≡ comes the shortest equivalent one.", "The vibrations are calculated without spin–orbit coupling, which can shift them with such heavy atoms.", "We haven't tested the vibrations of any compound of Np, Pu, Am or Cm against measurement.", "The remaining notes are on the crystal's structure and ground state.", "A partly filled 5f shell has several states in r²SCAN, and a calculation can end in one that is up to 0.1 eV per atom above the lowest, with another gap and another ranking of the magnetic orders.", "The ground state's moments on neptunium are the spins alone, without the orbital moments that spin–orbit coupling brings. The real moments on neptunium, and their order, may be quite different, or they may vanish.", "r²SCAN puts the filled 5f levels of neptunium too high and the empty ones too low, so the real gap may be much wider than r²SCAN's.", "r²SCAN+rVV10 can choose the wrong magnetic order, or give one to a crystal that really has none."], "caution": "The crystal's structure or ground state is in some doubt; see the notes after the results.", "structure": {"cell": {"a": 4.102, "b": 15.105, "c": 10.474}, "sites": [["Cs", "4c", 0, 0.2589, 0.25], ["Ag", "4c", 0, 0.5447, 0.25], ["Np", "4a", 0, 0, 0], ["S", "4c", 0, 0.9456, 0.25], ["S", "8f", 0, 0.383, 0.5382]], "relaxed_in": "r²SCAN+rVV10", "starting_structure": "a measured one from the Crystallography Open Database"}, "values": {"conductivity_W_per_m_K": 2.6, "conductivity_by_axis_W_per_m_K": {"a": 3.9, "b": 1.0, "c": 2.8}, "isotopically_pure_conductivity_W_per_m_K": 2.6, "conductivity_in_100_nm_grains_W_per_m_K": 1.9, "conductivity_by_axis_within_one_100_nm_grain_W_per_m_K": {"a": 2.9, "b": 0.74, "c": 2.0}, "frequency_below_which_heat_is_carried_in_100_nm_grains_cm-1": {"50%": 50, "90%": 108}, "percent_of_heat_by_the_lowest_three_branches_in_100_nm_grains": 46, "lattice_thermal_diffusivity_mm2_per_s": 1.8, "isochoric_heat_capacity_MJ_per_m3_K": 1.44, "heat_carriers": {"median_free_path_nm": 21, "median_speed_km_per_s": 1.6, "median_lifetime_ps": 15, "percent_of_heat_capacity_that_carries_half_the_heat": 2.6}, "heat_carriers_along_the_best_direction": {"median_speed_km_per_s": 1.3, "median_lifetime_ps": 14, "percent_of_heat_capacity_that_carries_half_the_heat": 2.2}, "heat_carriers_along_the_worst_direction": {"median_speed_km_per_s": 0.92, "median_lifetime_ps": 19, "percent_of_heat_capacity_that_carries_half_the_heat": 0.61}, "frequency_below_which_heat_is_carried_cm-1": {"50%": 42, "90%": 100}, "percent_of_heat_by_frequency_cm-1": {"0 to 20": 10, "20 to 40": 38, "40 to 60": 21, "60 to 80": 13, "80 to 100": 9, "100 to 120": 6, "over 120": 4}, "percent_of_heat_by_branch": {"1": 13, "2": 19, "3": 25, "4": 5, "5": 4, "6": 2, "7 to 36": 31}, "modes_that_carry_the_most_heat": [{"branch": 3, "at": "q = (1/15, 0, 0)", "equivalent_wavevectors": 2, "frequency_cm-1": 20, "speed_km_per_s": 3.6, "lifetime_ps": 110, "percent_of_heat": 3.7}, {"branch": 3, "at": "q = (1/15, 1/5, 1/5)", "equivalent_wavevectors": 8, "frequency_cm-1": 33, "speed_km_per_s": 3.4, "lifetime_ps": 24, "percent_of_heat": 2.3}, {"branch": 3, "at": "q = (0, 0, 1/5)", "equivalent_wavevectors": 2, "frequency_cm-1": 27, "speed_km_per_s": 3.9, "lifetime_ps": 37, "percent_of_heat": 1.8}, {"branch": 3, "at": "q = (1/15, 0, 1/5)", "equivalent_wavevectors": 4, "frequency_cm-1": 31, "speed_km_per_s": 3.5, "lifetime_ps": 30, "percent_of_heat": 1.8}, {"branch": 2, "at": "q = (1/15, 0, 1/5)", "equivalent_wavevectors": 4, "frequency_cm-1": 21, "speed_km_per_s": 2.4, "lifetime_ps": 63, "percent_of_heat": 1.8}, {"branch": 3, "at": "q = (0, 1/5, 1/5)", "equivalent_wavevectors": 4, "frequency_cm-1": 29, "speed_km_per_s": 3.7, "lifetime_ps": 25, "percent_of_heat": 1.7}, {"branch": 2, "at": "q = (1/15, 0, 0)", "equivalent_wavevectors": 2, "frequency_cm-1": 12, "speed_km_per_s": 2.1, "lifetime_ps": 140, "percent_of_heat": 1.7}, {"branch": 2, "at": "q = (0, 0, 1/5)", "equivalent_wavevectors": 2, "frequency_cm-1": 13, "speed_km_per_s": 2.1, "lifetime_ps": 120, "percent_of_heat": 1.7}], "heat_capacity_weighted_anharmonic_linewidth_percent_of_frequency": 1.6, "cubic_forces_at_classical_thermal_displacements_percent_of_harmonic": 21, "four_phonon_percent_of_heat_carrying_phonons_scattering": 13, "tunnelling_percent_of_conductivity": 3}, "ground_state": {"method": "r²SCAN+rVV10", "program": "dft", "energy_above_hull_meV_per_atom": 0, "magnetic_order": "ferromagnetic", "kind_of_order_is_decided_in_this_method": false}, "notes_on_the_results": {"notes": ["The conductivity would be 20% higher without four-phonon scattering, and 5% lower in the relaxation-time approximation.", "Our own correction for the longest sound waves, which phono3py's mesh samples poorly, gives 10% of the conductivity.", "The grains' walls are taken to scatter every phonon. The conductivity in grains includes 0.08 W/(m K) of tunnelling, which was calculated again with the walls' scattering added to the modes' widths. The values by axis within one grain include tunnelling.", "Tunnelling isn't calculated again for the mean values without four-phonon scattering and with one isotope of each element, but is held at 0.08 W/(m K).", "By the fitted force constants, the lowest optical mode at Γ is 45 cm⁻¹, moving the atoms mostly along a, with 93% of its kinetic energy on Cs; and the lowest mode of the waves that double the cell, at the zone-boundary point q = (1, 0, 0) ≡ (0, 1, 0), is 27 cm⁻¹, moving the atoms mostly along c, with 55% of its kinetic energy on Np, 22% on Ag and 18% on S (10% on S2). Under 40 cm⁻¹ the fit can be off by tens of cm⁻¹, and can hide a weak instability. A mode can be low because its atoms are heavy, so these shares needn't show which atom is held most loosely.", "A separate calculation of its harmonic spectrum, by frozen waves, found no imaginary mode at its own wavevectors.", "The remaining notes are on the crystal's structure and ground state.", "The magnetic order is undecided, since the lowest states are too close to rank with confidence."]}, "run_times": {"this_property": ["Drawing of randomly displaced supercells: 1 s on 4 vCPUs (AMD EPYC).", "r²SCAN+rVV10 single point, 102 runs (spin-polarised): from 3.2 min (36 atoms, 2×2×2 k-mesh) to 39 min (60 atoms, 18 k-points) on 16 vCPUs, summing to 20 h.", "r²SCAN+rVV10 single point, 20 runs (spin-polarised): from 7.1 min (48 atoms, 2×2×2 k-mesh) to 94 min (60 atoms, 8 k-points) on 32 vCPUs, summing to 9.0 h.", "r²SCAN+rVV10 single point, with its SCF unconverged, 5 runs (60 atoms, spin-polarised): from 18 min (2×2×2 k-mesh) to 29 min (8 k-points) on 16 vCPUs (AMD EPYC), summing to 1.8 h.", "PBEsol+U single point, 5 runs (12 atoms, spin-polarised): from 12 s (20 k-points, light settings) to 70 s (120 k-points) on 4 vCPUs (AMD EPYC), summing to 2.5 min.", "PBEsol+U search for the lowest filling of the orbitals, 2 runs (12 atoms, 10 k-points, spin-polarised, light settings): 14 s to 2.5 min each on 4 vCPUs (AMD EPYC).", "PBEsol+U relaxation (12 atoms, 48 k-points, spin-polarised, 7 steps): 66 s on 16 vCPUs (AMD EPYC).", "PBEsol+U single point with band energies, 2 runs (12 atoms, 120 k-points, spin-polarised): 17 s (bands at 27 k-points) and 19 s (bands at 52 k-points) on 16 vCPUs (AMD EPYC).", "PBEsol+U DFPT permittivity and Born charges with their ground state (12 atoms, 80 k-points, 288-point k-mesh for the field's response in a reduced basis, spin-polarised): 7.6 min on 16 vCPUs (AMD EPYC).", "phono3py and FourPhonon, phonon Boltzmann transport with three-phonon scattering and randomly sampled four-phonon processes, after a fit of force constants to given forces (12 atoms, 750 three-phonon q-points): 4.1 min on 16 vCPUs (Intel Xeon).", "Together these used 641 vCPU-hours."]}}